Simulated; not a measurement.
{"formula": "Si", "space_group": "Fd-3m", "property": "point defect", "of": {"defect": "Mo on Si's site"}, "method": {"name": "r²SCAN supercell at one k-point, searched from several starting structures in PBEsol, corrected for its size, and set against HSE06's band edges, with the energies of the states that are stable or nearly so from a larger supercell of 128 atoms", "program": "VASP 6.6.1, with our DFT code for the band edges and the permittivity, and pydefect 0.10.1 for the correction", "known_error": "Twenty-nine levels of Ti to Cu, nearly all in tetrahedral semiconductors, were 0.2 eV from measured ones on average, but both in gaps of over 3.5 eV were 0.8 too high; formation energies were 0.5 eV off for Schottky and Frenkel pairs, nearly all in halides, and a like calculation of neutral oxygen vacancies was 0.8 eV off; those tests had no larger supercell and no 4d or 5d guest."}, "structure": {"origin_choice": 2, "cell": {"a": 5.444}, "sites": [["Si", "8a", 0.125, 0.125, 0.125]], "relaxed_in": "r²SCAN", "starting_structure": "a measured one from the Crystallography Open Database"}, "values": {"host_band_gap_eV": 1.15, "stable_charges": [0, -1], "further_charges_may_be_stable": true, "transition_levels": [{"charges": "0/-1", "above_valence_band_eV": 1.12, "below_conduction_band_eV": 0.02}], "formation_energy_with_fermi_level_at_valence_band_top_eV": {"+2": 4.95, "+1": 4.54, "0": 4.23, "-1": 5.36, "-2": 6.91}, "formation_energy_with_fermi_level_in_mid_gap_eV": 4.23, "growth_for_these_energies": {"favours_the_defect": "most", "chemical_potentials_from_elements_at_0_K_eV": {"Mo": -1.41, "Si": 0.0}, "in_equilibrium_with": ["solid MoSi₂ from the Materials Project"]}, "unpaired_electrons": {"0": 2, "-1": 1}}, "measured": ["Measured on Si (Fd-3m): defect level above the valence band 0.3 eV (for Mo, acceptor)."], "ground_state": {"method": "r²SCAN", "program": "our DFT code", "energy_above_hull_meV_per_atom": 0, "magnetic_order": "none"}, "notes_on_the_results": {"notes": ["Charges from +2 to −2 were calculated, in a supercell of 54 atoms whose images lie 11.5 Å apart. There, at one mean-value k-point, away from Γ, VASP relaxed 21 defect structures with PBEsol, and then, with r²SCAN, the best at each charge that the defect held. A relaxation stops, often at its first step in the second functional, once it is predicted to gain under 4 meV more in the first or 8 meV in the second, and that gain is counted. One that runs out of steps may have up to 50 meV left. The size correction (after Kumagai and Oba) uses a static permittivity of 11.7.", "Aligned by the mean electrostatic potential, HSE06's valence-band top lies 0.27 eV below r²SCAN's, and its conduction-band bottom 0.09 eV above r²SCAN's, whose gap is 0.79 eV with the supercell's settings. Unless it is said below, a deep level stays put while those edges move, so its depth changes by that edge's shift.", "With r²SCAN, VASP also relaxed the states that are stable or nearly so in a larger supercell, of 128 atoms whose images lie 15.4 Å apart, and corrected them likewise. That changed their energies by +0.05 eV at 0 and −0.02 eV at −1. The results include those changes, while the structures and any other state's energy are the first cell's. Counting from the valence-band top, the first cell alone gave no level in the gap.", "No positive state was found to be stable in the gap (though the crossing (+1/0) lies only 0.30 eV inside the valence band).", "At a charge of 0, with two unpaired electrons and 86% of the atoms' spin on one Mo, it has 4 Si at 2.44 to 2.47 Å, where Si had 4 Si at 2.36 Å. At a charge of −1, with one unpaired electron and 85% of the atoms' spin on one Mo, it has 4 Si at 2.39 to 2.43 Å, where Si had 4 Si at 2.36 Å.", "At a charge of +2 it or the atoms near it can rearrange, but the best such structure that was found misses being stable by 0.71 eV where it comes nearest: it has 4 Si at 2.38 to 2.68 Å, where Si had 4 Si at 2.36 Å, and lies 0.8 Å off the site.", "Where Mo has a partly filled d or f shell, its levels are less sure, since r²SCAN misplaces such a shell. At a charge of +1 a state with three unpaired electrons lay lowest in PBEsol, but had some of its charge in a band. So the one that was kept, with one unpaired electron, may be an excited state, and that charge more stable than it seems.", "At a charge of −2, where it isn't stable, the last carriers may be the band's own, which only so small a cell holds near the defect. The level (0/−1) lies inside r²SCAN's own conduction band, and would leave the gap if it moved with that edge to HSE06's. The level (0/−1) lies so near the conduction-band bottom that the charge −1 may not be stable. Each charge's spin was chosen at a k-point that splits degenerate levels, and in PBEsol unless another came close there, so a higher one may be the true one. Only the nearest neighbours are listed, so longer bonds may be left out.", "The functionals r²SCAN, HSE06 and DD-RSH-CAM disagree on whether this defect can turn negative (an acceptor level): in r²SCAN it is stable at a charge of 0 and −1; in HSE06 and DD-RSH-CAM at 0. A level counts here however deep it is, and needn't dope the crystal. Further charges may be stable in r²SCAN. No level has a value in two of them. These results aren't independent: each hybrid starts from r²SCAN's structures and spins and tries no other charge, and r²SCAN takes HSE06's band edges.", "Across a series of dopants on Si's site in this crystal, r²SCAN, HSE06 and DD-RSH-CAM agree on the trend of the levels that all three give as values. Among 11 dopants, 61 pairs of those levels have the same charges and lie at least 5% of the gap apart in some functional, and all three put 61 of these pairs in the same order. That leaves out any level that one of them doesn't settle, on which they may agree less. On whether a dopant can turn positive, negative, both or neither anywhere in the gap, they agree for 14 of the 19 whose stable charges all three give.", "The remaining notes are on the crystal's structure and ground state.", "At its size, the gap in r²SCAN is typically 20 to 40% too narrow, by our tests, and can be under half the real one."]}, "run_times": {"this_property": ["Our DFT code, r²SCAN single point (2 atoms, 6×6×6 k-mesh): 5 s on 4 vCPUs (Intel Xeon).", "Our DFT code, HSE06 single point with band energies (2 atoms, 7×7×7 k-mesh, bands at 3 k-points): 4 s on 16 vCPUs (Intel Xeon).", "Our DFT code, r²SCAN single point with band energies (2 atoms, 432 k-points, bands at 4 k-points): 5 s on 4 vCPUs (Intel Xeon).", "Our DFT code, r²SCAN DFPT Γ-point phonons, permittivity and Born charges with their ground state (2 atoms, 7×7×7 k-mesh, 12×12×12 k-mesh for the density and further k-points of its own for the field's response): 14 s on 4 vCPUs (Intel Xeon).", "pydefect, finite-size charge corrections, 21 runs: 1 to 4 s each on 4 vCPUs (AMD EPYC), summing to 48 s.", "Its runs, timed or not, include those on the perfect crystal, and any on an element, but not those behind its hull of competing phases."]}}